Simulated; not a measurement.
{"formula": "CrNb4S8", "space_group": "P6_3/mmc", "property": "dilute substitutional solute", "of": {"solute": "Ca"}, "method": {"name": "r²SCAN supercell, relaxed in a fixed cell and corrected for its strain", "program": "dft", "known_error": "In pure non-magnetic metals, plain r²SCAN missed 22 measured heats of solution by 0.13 eV on average and up to 0.5, 32 changes of volume by 0.6 Å³ and up to 3.8, with transition metals' the worst, and 18 bindings with a vacancy by 0.07 eV and up to 0.2, and all three heats at saturation were 0.3 to 0.7 eV too high; no compound was checked; no magnet was checked in this functional."}, "notes": ["One atom of Ca took the place of one of Cr or Nb or S in an antiferromagnetic supercell of 104 atoms that repeats every 13.4 Å, and the atoms were relaxed in the fixed cell. Each of seven unlike sites was calculated.", "An element's sites are numbered in the order in which the structure lists them.", "The remaining notes are on the crystal's structure and ground state.", "Without a U, r²SCAN can turn an insulating sulfide or selenide with moments into a metal, as r²SCAN did GaV₄S₈ in our tests, though most such metals had no gap in HSE06 either.", "r²SCAN can give a metal moments that are too large, or that the real one lacks, and can choose the wrong order."], "structure": {"cell": {"a": 6.682, "c": 12.106}, "sites": [["Cr", "2a", 0, 0, 0], ["Nb", "2b", 0, 0, 0.25], ["Nb", "6h", 0.4937, 0.9874, 0.25], ["S", "4f", "1/3", "2/3", 0.1185], ["S", "12k", 0.1661, 0.3322, 0.6212]], "relaxed_in": "r²SCAN", "starting_structure": "a calculated one from the Materials Project"}, "values": {"replaces": "Cr", "heat_of_solution_from_its_element_eV": -3.59, "chemical_potential_of_the_replaced_atom_for_that_heat_from_its_element_eV": -2.48, "heat_of_solution_at_saturation_eV": 1.35, "change_of_volume_Å3_per_solute_atom": 19.1}, "ground_state": {"method": "r²SCAN", "program": "dft", "energy_above_hull_meV_per_atom": 0, "magnetic_order": "antiferromagnetic"}, "notes_on_the_results": {"notes": ["Its heat of solution on Cr is −3.59 eV, counted from fcc Ca (space group Fm-3m), so dissolving it gives off heat. That is for the growth of the host that favours the solute most, with a chemical potential, counted from the element at 0 K, of −2.48 eV for Cr, in equilibrium with solid NbS₂ from the Materials Project. The heat would be −2.17 eV on Nb2, −2.14 eV on Nb2, −1.35 eV on Nb1, −0.94 eV on S1, −0.08 eV on S2 and −0.06 eV on S2, in the growth that favours each. So those differences needn't be site preferences. The Ca prefers the site of Cr to that of Nb2 by 1.36 eV where the host is grown poorest in Cr, the site of Cr to that of Nb2 by 1.34 eV where it is poorest in Nb, and the site of Cr to that of S1 by 1.71 eV where it is poorest in S. At saturation the heat on Cr is 1.35 eV, with chemical potentials, counted from the elements at 0 K, of −4.93 eV for Ca and −2.48 eV for Cr, in equilibrium with solid NbS₂ from the Materials Project and solid CaNb₃S₆ (structure by analogy). That heat depends on how stable solid CaNb₃S₆ really is, for which only a predicted structure was used. The higher the heat at saturation, the less dissolves.", "With the Ca on Cr, relaxing moves the nearest atoms: 6 S by 0.17 Å outwards. The Ca stays on the site, and as nearest neighbours has 6 S at 2.59 Å. By the cell's stress and the host's bulk modulus, each atom of Ca would swell the crystal by 19.1 Å³, or 106% of a mean atom's volume. For the fixed cell's strain, 0.05 eV has been taken off its energy there. For a large misfit, larger cells changed the heats by up to 0.2 eV in our three tests, and may change them by more. The Ca itself has next to no moment. The cell has a net moment of 3.07 μB.", "On Nb2 the Ca would change the volume by +14.5 Å³, and has 6 S at 2.66 Å. On Nb2 it would change the volume by +14.4 Å³, and has 6 S at 2.65 Å. On Nb1 it would change the volume by +7.4 Å³, and has 6 S at 2.63 Å and 2 Cr at 3.00 Å. On S1 it would change the volume by +0.6 Å³, ends 1.09 Å off the site, and has 3 S at 2.69 Å.", "No site between the atoms was calculated. Each cell was relaxed again after the Ca had been pushed 0.3 Å off its place, so that no symmetry could hold it. That gained no more than 0.02 eV. A lower form may still have been missed. Zero-point motion and the entropy of vibrations are left out."]}, "run_times": {"this_property": ["Choice of a supercell: 2 s on 16 vCPUs (AMD EPYC).", "r²SCAN single point, 9 runs (spin-polarised): from 79 s (52 atoms, 192 k-points) to 10 min (104 atoms, 96 k-points) on 16 vCPUs (AMD EPYC), summing to 51 min.", "r²SCAN single point (104 atoms, 96 k-points, spin-polarised): 7.8 min on 32 vCPUs (AMD EPYC).", "r²SCAN relaxation in a fixed cell, 21 runs (104 atoms, 2×2×2 k-mesh, spin-polarised): from 64 s (4 steps) to 7.5 min (13 steps) on 16 vCPUs (AMD EPYC), summing to 59 min.", "Together these used 34 vCPU-hours.", "Its runs, timed or not, include those on the perfect crystal, but not any shared ones behind its elements' energies and its competing phases."]}}